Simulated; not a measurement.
{"formula": "C15H12Br2N2O3", "space_group": "Cc", "property": "spin–orbit splittings at the band edges", "method": {"name": "r²SCAN with spin–orbit coupling", "program": "dft", "known_error": "In our tests on 11 semiconductors with no atom heavier than tellurium, r²SCAN's split-off energies were typically 5% under the measured ones (in Carrier and Wei, arXiv:cond-mat/0403409), while its gaps are usually too narrow, and its spin splittings have had only one test against measurement (Sakano et al., arXiv:1205.3005)."}, "notes": ["The bands, and so the gap, were made self-consistent with spin–orbit coupling, with no atom moved.", "Coordinates of k are in the reciprocal axes of the conventional cell.", "The remaining notes are on the crystal's structure and ground state.", "In a crystal of molecules, the gap in r²SCAN+rVV10 was typically 35 to 45% narrower than by G₀W₀ in our tests."], "structure": {"cell": {"a": 10.434, "b": 12.882, "c": 10.793, "beta": 94.83}, "sites": [["C", "4a", 0, 0.0243, 0], ["C", "4a", 0.0058, 0.1066, 0.0832], ["C", "4a", 0.0199, 0.2746, 0.2472], ["C", "4a", 0.1499, 0.3526, 0.8026], ["C", "4a", 0.159, 0.2643, 0.7308], ["C", "4a", 0.1933, 0.3483, 0.928], ["C", "4a", 0.2112, 0.1715, 0.7798], ["C", "4a", 0.2455, 0.2587, 0.981], ["C", "4a", 0.2547, 0.1694, 0.9079], ["C", "4a", 0.3034, 0.0744, 0.9658], ["C", "4a", 0.3543, 0.1817, 0.3686], ["C", "4a", 0.3984, 0.3662, 0.3418], ["C", "4a", 0.4019, 0.2815, 0.4232], ["C", "4a", 0.4452, 0.4626, 0.3792], ["C", "4a", 0.4552, 0.297, 0.5466], ["H", "4a", 0.0137, 0.3508, 0.2901], ["H", "4a", 0.0397, 0.0499, 0.531], ["H", "4a", 0.0529, 0.0959, 0.1754], ["H", "4a", 0.1205, 0.2526, 0.2431], ["H", "4a", 0.1064, 0.4226, 0.7625], ["H", "4a", 0.2531, 0.0299, 0.7626], ["H", "4a", 0.2774, 0.2542, 0.079], ["H", "4a", 0.3309, 0.0746, 0.0657], ["H", "4a", 0.3582, 0.3538, 0.2472], ["H", "4a", 0.3728, 0.1059, 0.5396], ["H", "4a", 0.4383, 0.4732, 0.8143], ["H", "4a", 0.4701, 0.2827, 0.8007], ["O", "4a", 0.2174, 0.0884, 0.7067], ["O", "4a", 0.3208, 0.1724, 0.2569], ["O", "4a", 0.4569, 0.2148, 0.6253], ["N", "4a", 0.3088, 0.0072, 0.397], ["N", "4a", 0.349, 0.0981, 0.4467], ["Br", "4a", 0.0904, 0.2657, 0.5631], ["Br", "4a", 0.1716, 0.4679, 0.027]], "relaxed_in": "r²SCAN+rVV10", "starting_structure": "a measured one from the Crystallography Open Database"}, "values": {"r²SCAN_gap_without_the_coupling_eV": 2.46, "r²SCAN_gap_with_the_coupling_eV": 2.46, "valence_top_at": "Γ", "conduction_bottom_at": "zone-boundary point k = (0, 1, 0)", "valence_spin_splitting_meV": 0, "valence_spin_splitting_coefficient_α_eV_Å": "under 0.05", "conduction_spin_splitting_meV": 0, "conduction_spin_splitting_coefficient_α_eV_Å": "under 0.05"}, "ground_state": {"method": "r²SCAN+rVV10", "program": "dft", "energy_above_hull_meV_per_atom": 325, "magnetic_order": "none"}, "notes_on_the_results": {"notes": ["Without the coupling, neither edge is a threefold level that lies clear of the other bands, so no split-off energy is given.", "Spins at the valence edge: the band's two branches lie within 1 meV of each other. Near Γ they have no splitting that is linear in k, or one with a coefficient under 0.05 eV Å. The fit gives about 0.013, which is too small to be resolved here.", "Spins at the conduction edge: the band's two branches lie within 1 meV of each other. Near the zone-boundary point k = (0, 1, 0) they have no splitting that is linear in k, or one with a coefficient under 0.05 eV Å. The fit gives about 0.006, which is too small to be resolved here.", "The remaining notes are on the crystal's structure and ground state.", "Its volume ends 6% smaller than in the measured structure from which it began. The calculation leaves out thermal and zero-point expansion."]}, "run_times": {"this_property": ["r²SCAN single point, 2 runs (68 atoms): 25 s (18 k-points) and 53 s (63 k-points) on 16 vCPUs (Intel Xeon).", "r²SCAN single point with band energies, 2 runs (68 atoms, 18 k-points): 22 s (bands at 12 k-points) and 48 s (bands at 52 k-points) on 16 vCPUs (Intel Xeon).", "r²SCAN+SOC single point with band energies (68 atoms, 18 k-points, with a search for the band edges over many further k-points): 3.4 min on 16 vCPUs (Intel Xeon).", "Together these used 94 vCPU-minutes."]}}